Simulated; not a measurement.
{"formula": "KCdF3", "space_group": "Pnma", "property": "effective masses", "method": {"name": "r²SCAN without spin–orbit coupling or phonons, as the bare bands' conductivity masses, averaged over each edge's carriers at 300 K", "program": "The DFT code and BoltzTraP2 26.3.1", "known_error": "In our tests against HSE06 with spin–orbit coupling, r²SCAN's mean masses were 8% off for the electrons of 12 semiconductors and 13% off for the holes of nine, which were mostly too light."}, "notes": ["A carrier's mass is the harmonic mean over directions.", "The distance to the next band is the least at one k-point, among the states within 0.1 eV of the edge.", "The remaining notes are on the crystal's structure and ground state.", "The gap of a halide in r²SCAN is typically 25 to 35% too narrow, by our tests."], "values": {"electron_mass_mₑ": 0.5, "electron_masses_by_direction_mₑ": {"along a": 0.5, "along b": 0.5, "along c": 0.5}, "electron_density_of_states_mass_mₑ": 0.5, "effective_density_of_conduction_states_at_300_K_per_cm3": 8.8e+18, "conduction_bottom_at": "Γ", "distance_to_the_next_conduction_band_eV": 2.03, "hole_mass_mₑ": 1.3, "hole_masses_by_direction_mₑ": {"along b": 1.2, "along a": 1.4, "along c": 1.5}, "hole_density_of_states_mass_mₑ": 7.4, "effective_density_of_valence_states_at_300_K_per_cm3": 5.1e+20, "valence_top_at": "Γ", "distance_to_the_next_valence_band_eV": 0.0}, "structure": {"cell": {"a": 6.178, "b": 8.636, "c": 6.064}, "sites": [["K", "4c", 0.0438, 0.25, 0.4895], ["Cd", "4a", 0, 0, 0], ["F", "4c", 0.4753, 0.25, 0.5794], ["F", "8d", 0.2081, 0.5418, 0.7064]], "relaxed_in": "r²SCAN", "starting_structure": "a measured one from the Crystallography Open Database"}, "ground_state": {"method": "r²SCAN", "program": "dft", "energy_above_hull_meV_per_atom": 0, "magnetic_order": "none"}, "notes_on_the_results": {"notes": ["Two bands meet at the valence top."]}, "run_times": {"this_property": ["r²SCAN single point with band energies, 6 runs (20 atoms, 36 k-points): from 5 s (bands at 42 k-points) to 24 s (bands at 320 k-points) on 16 vCPUs, summing to 1.7 min.", "BoltzTraP2, band interpolation and Boltzmann transport (20 atoms, 4 bands, 611 irreducible k-points): 15 s on 4 vCPUs (AMD EPYC).", "Together these used 28 vCPU-minutes."]}}